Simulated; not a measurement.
{"material": "amorphous SiO₂/largely crystalline HfO₂ with an oxide layer of Ba, at 3.6×10¹⁴ cations/cm²", "family": "thinner and thicker dipole layers between amorphous silica and largely crystalline hafnia", "design": {"dopant": "Ba", "codopant": null, "share": 50, "cations": 4}, "added_cations_1e14_per_cm2": {"Ba": 3.63}, "method": "Learned potentials made this structure. NEP89 quenched the two films, and PET-MAD relaxed them, and then, with every mass set to 25 u, melted the middle of the stack at 5000 K, held it at 3200 K for 4.5 ps, cooled it to 1400 K in 9 ps and then to 100 K, and relaxed it. r²SCAN at 500 eV (PAW, Γ point, dipole correction) then relaxed it for up to 12 steps, towards 0.12 eV/Å. Atoms tagged 0 stayed where the potentials put them, and those tagged 2 moved as one body. The undoped stacks' and crystalline oxides' values were calculated beforehand in the DFT code, with the same PAW files. A threshold shift is the vacuum step of a blank, which is the same stack with a layer of HfO₂, less this stack's. The blank's layer has as many cations as this one. What HSE06 adds to the blank is taken from a blank with eight. No cell was tested for whether bonds still join the silica to the hafnia.", "check_against_measurements": "At this dose the method failed its check. With La, Al and Y, mean shifts from the blank were 0.165 V off, where predicting no shift gives 0.166, though the three came out in the measured order. From the stack with no layer, which wasn't the check's zero, they were 0.05 V off. The measured values were interpolated or scaled from other doses, and the other elements and quantities are unchecked at this one. No measured shift was compared for Ba.", "limits": "There is no silicon channel, gate metal or fixed charge, and the layer was put at the interface by hand. The potentials have no explicit long-range electrostatics. PET-MAD's energies favour large dipoles more than r²SCAN's do, so it probably exaggerates differences between layers. The slab's free faces can set its gap. The melt's height is fixed by an assumed volume for each oxide, which the added thickness mostly repeats.", "note": "This is one small glass. Its step scatters from glass to glass by 0.6 to 1.2 V, depending on the layer, so only the mean of many is a prediction. A state's shares are as the DFT code divides it among the atoms, and another division would give other shares.", "zero_of_the_shifts": "The blank only adds HfO₂ to HfO₂, which should shift nothing, yet its vacuum step lies 0.21 ± 0.05 V from that of the stack with no layer, for an unknown cause. So the zero of these shifts is unsure by about that much, and those from the blank were mostly more negative than the measured ones.", "threshold_shift_of_all_cells_V": {"mean": -0.871, "standard_error": 0.087, "cells": 127, "mean_from_the_stack_with_no_layer": -0.658}, "r2SCAN": {"vacuum_step_hafnia_less_silica_eV": 1.258, "slab_gap_eV": 3.013, "highest_filled_state_shares": {"O": 0.96, "Si": 0.0, "Hf": 0.04, "Ba": 0.0}, "lowest_empty_state_shares": {"O": 0.72, "Si": 0.24, "Hf": 0.0, "Ba": 0.04}, "threshold_shift_V": -2.871, "largest_force_left_eV_per_angstrom": 0.105, "dopants": {"Ba": {"effective_coordination_number": 5.27, "oxygen_bond_angstrom": 2.692, "share_of_its_oxygens_on_Si": 0.77, "share_of_its_oxygens_on_Hf": 0.45}}, "Si_O_Si_bridges": 43, "oxygens_on_one_Si": 10, "O_O_bonds": 0}, "structure_from_the_learned_potentials": {"cell_angstrom": [10.5, 10.5, 28.0], "elements": "O O O O O O Si O O O O Si O Si O O O O O O Si Si O O O Si O O Si Si O O Si O O O Si Si O O O Si O Si O Si O O O O O Si Si Si O O Si Si O Si O Si O Si O O O Si O O O Si O Hf Hf O O Hf O Hf Hf O O Hf O O Hf O O O O O Hf Hf Hf O O O O O O Hf O Hf O O O Hf O Hf O Hf Hf Hf O O Hf O O O O O O Hf O O O O O O O O Hf O O O Hf Hf O O Hf Hf O O O Ba Ba O O O Ba Ba", "tags": "01110010100100101010101110010100001011001011010001100111001001001101110112221122112222222111111122212222122211122111112121111222112112212122211111111111", "positions_angstrom": [[5.513, 0.102, 5.514], [10.109, 0.67, 10.021], [9.976, 7.078, 13.48], [6.264, 7.192, 10.528], [1.048, 9.253, 6.278], [4.401, 6.578, 8.403], [4.248, 3.825, 9.629], [0.268, 1.223, 5.473], [5.521, 1.312, 12.523], [9.171, 1.807, 7.46], [7.974, 6.078, 5.345], [4.428, 2.495, 12.397], [6.774, 4.021, 6.324], [9.333, 6.546, 8.087], [7.688, 2.17, 11.263], [2.059, 8.61, 8.592], [7.423, 7.432, 13.136], [5.366, 3.629, 8.405], [9.336, 6.537, 9.66], [2.837, 3.448, 8.965], [5.163, 7.691, 9.404], [8.251, 4.642, 6.124], [3.891, 5.198, 10.491], [8.718, 7.055, 15.814], [4.796, 3.876, 13.197], [6.03, 10.327, 8.529], [4.247, 4.987, 6.361], [6.357, 0.191, 10.057], [10.263, 1.562, 8.612], [2.434, 8.436, 10.14], [8.074, 7.434, 7.532], [4.642, 2.486, 6.106], [9.298, 1.867, 5.839], [9.106, 3.44, 5.402], [0.72, 0.722, 12.624], [2.879, 0.58, 6.014], [6.82, 0.883, 11.518], [2.506, 5.601, 11.301], [4.71, 0.629, 7.988], [7.489, 8.835, 5.418], [2.958, 2.118, 12.922], [4.408, 0.924, 6.398], [1.941, 7.046, 10.831], [1.727, 1.416, 13.782], [7.22, 0.104, 7.475], [4.218, 5.38, 13.602], [5.75, 8.758, 8.291], [9.016, 5.047, 7.513], [2.831, 7.26, 6.457], [1.858, 1.806, 10.558], [1.607, 9.616, 10.876], [1.318, 0.357, 6.394], [1.547, 7.996, 7.184], [1.549, 3.239, 9.898], [2.707, 5.501, 12.917], [1.386, 4.48, 10.91], [7.268, 7.373, 6.099], [4.265, 6.544, 6.781], [7.473, 10.253, 12.454], [5.257, 3.793, 6.792], [1.049, 0.831, 7.931], [6.48, 6.555, 12.104], [5.643, 7.14, 6.138], [7.098, 10.354, 5.863], [4.587, 2.784, 10.79], [4.033, 8.484, 10.279], [0.276, 7.023, 7.467], [0.944, 0.588, 11.046], [7.159, 5.137, 11.984], [0.135, 3.077, 9.112], [8.124, 0.929, 5.201], [8.678, 7.588, 14.266], [0.611, 5.628, 17.996], [0.432, 1.84, 22.368], [0.433, 7.095, 22.366], [5.685, 2.993, 22.79], [5.012, 6.518, 12.772], [5.069, 5.315, 17.116], [9.186, 8.244, 22.791], [9.183, 9.68, 21.262], [0.377, 3.675, 18.427], [0.763, 1.734, 17.802], [2.178, 8.242, 22.792], [7.432, 7.096, 22.371], [7.432, 0.591, 20.782], [3.932, 0.59, 20.78], [2.183, 4.429, 21.269], [5.683, 8.244, 22.799], [9.183, 5.802, 22.74], [5.652, 9.637, 19.135], [5.338, 7.171, 17.637], [3.318, 9.217, 16.835], [7.042, 0.036, 14.547], [4.24, 0.238, 15.692], [7.324, 3.466, 18.437], [7.365, 10.006, 16.669], [7.436, 3.317, 20.975], [3.933, 5.842, 20.784], [0.436, 5.833, 20.787], [3.386, 1.102, 17.548], [0.434, 3.308, 20.977], [3.932, 7.093, 22.371], [5.68, 0.553, 22.736], [2.182, 9.678, 21.261], [5.518, 4.378, 19.06], [0.432, 8.557, 20.968], [2.185, 5.8, 22.741], [5.684, 4.433, 21.265], [6.827, 4.443, 16.771], [7.253, 0.274, 18.53], [5.712, 1.5, 15.302], [5.682, 9.681, 21.267], [9.186, 4.431, 21.268], [9.134, 8.927, 16.784], [2.486, 0.366, 14.743], [9.084, 4.146, 19.21], [3.953, 2.708, 18.681], [2.123, 9.399, 19.179], [2.181, 2.99, 22.798], [10.062, 3.783, 16.544], [3.933, 3.316, 20.98], [10.443, 10.383, 16.271], [8.876, 9.545, 18.813], [4.122, 8.416, 18.485], [4.311, 5.593, 15.16], [9.182, 0.55, 22.735], [3.934, 8.564, 20.982], [0.432, 0.584, 20.783], [5.963, 1.925, 18.701], [8.379, 1.872, 17.733], [7.432, 5.843, 20.787], [2.862, 6.878, 18.683], [1.652, 10.389, 17.51], [9.183, 2.992, 22.794], [5.681, 5.802, 22.739], [2.233, 3.728, 19.252], [7.433, 1.847, 22.364], [1.034, 7.223, 19.011], [7.432, 8.564, 20.98], [2.181, 0.548, 22.733], [3.932, 1.843, 22.365], [9.882, 1.86, 16.077], [0.484, 8.269, 17.422], [5.367, 9.482, 14.741], [8.428, 1.581, 14.774], [7.274, 3.703, 14.313], [0.818, 5.755, 15.451], [0.815, 2.389, 14.64], [8.673, 9.184, 14.609], [3.774, 3.824, 17.127], [9.311, 8.448, 11.363], [8.052, 4.13, 9.956]]}, "structure_after_r2SCAN": {"cell_angstrom": [10.5, 10.5, 28.0], "elements": "O O O O O O Si O O O O Si O Si O O O O O O Si Si O O O Si O O Si Si O O Si O O O Si Si O O O Si O Si O Si O O O O O Si Si Si O O Si Si O Si O Si O Si O O O Si O O O Si O Hf Hf O O Hf O Hf Hf O O Hf O O Hf O O O O O Hf Hf Hf O O O O O O Hf O Hf O O O Hf O Hf O Hf Hf Hf O O Hf O O O O O O Hf O O O O O O O O Hf O O O Hf Hf O O Hf Hf O O O Ba Ba O O O Ba Ba", "tags": "01110010100100101010101110010100001011001011010001100111001001001101110112221122112222222111111122212222122211122111112121111222112112212122211111111111", "positions_angstrom": [[5.513, 0.102, 5.514], [10.054, 0.626, 9.96], [9.925, 6.475, 13.295], [6.207, 7.107, 10.501], [1.048, 9.253, 6.278], [4.401, 6.578, 8.403], [4.253, 3.806, 9.634], [0.268, 1.223, 5.473], [5.521, 1.24, 12.471], [9.171, 1.807, 7.46], [7.974, 6.078, 5.345], [4.413, 2.405, 12.346], [6.774, 4.021, 6.324], [9.333, 6.546, 8.087], [7.779, 2.043, 11.359], [2.059, 8.61, 8.592], [7.434, 7.104, 13.002], [5.366, 3.629, 8.405], [9.319, 6.509, 9.657], [2.837, 3.448, 8.965], [5.15, 7.686, 9.405], [8.251, 4.642, 6.124], [3.881, 5.171, 10.484], [8.676, 6.558, 15.655], [4.749, 3.748, 13.207], [6.03, 10.327, 8.529], [4.247, 4.987, 6.361], [6.367, 0.228, 10.024], [10.263, 1.562, 8.612], [2.422, 8.39, 10.14], [8.074, 7.434, 7.532], [4.642, 2.486, 6.106], [9.298, 1.867, 5.839], [9.106, 3.44, 5.402], [0.634, 0.672, 12.52], [2.879, 0.58, 6.014], [6.844, 0.783, 11.529], [2.485, 5.539, 11.286], [4.71, 0.629, 7.988], [7.489, 8.835, 5.418], [2.917, 2.021, 12.784], [4.408, 0.924, 6.398], [1.937, 6.985, 10.794], [1.758, 1.212, 13.643], [7.22, 0.104, 7.475], [4.156, 5.249, 13.604], [5.75, 8.758, 8.291], [9.016, 5.047, 7.513], [2.831, 7.26, 6.457], [1.835, 1.712, 10.454], [1.548, 9.543, 10.854], [1.318, 0.357, 6.394], [1.547, 7.996, 7.184], [1.555, 3.188, 9.883], [2.663, 5.39, 12.885], [1.373, 4.405, 10.909], [7.268, 7.373, 6.099], [4.265, 6.544, 6.781], [7.416, 10.02, 12.333], [5.257, 3.793, 6.792], [1.049, 0.831, 7.931], [6.382, 6.351, 12.019], [5.643, 7.14, 6.138], [7.098, 10.354, 5.863], [4.577, 2.723, 10.749], [4.018, 8.482, 10.272], [0.276, 7.023, 7.467], [0.894, 0.522, 10.962], [6.9, 4.877, 11.809], [0.143, 3.07, 9.086], [8.124, 0.929, 5.201], [8.698, 7.08, 14.122], [0.692, 5.042, 17.726], [0.416, 1.274, 22.09], [0.417, 6.528, 22.088], [5.669, 2.427, 22.512], [4.965, 6.384, 12.787], [4.918, 4.931, 17.05], [9.17, 7.678, 22.513], [9.167, 9.113, 20.985], [0.34, 3.128, 18.231], [0.715, 1.202, 17.621], [2.162, 7.676, 22.515], [7.416, 6.53, 22.094], [7.416, 0.024, 20.504], [3.916, 0.024, 20.502], [2.167, 3.862, 20.992], [5.667, 7.678, 22.521], [9.167, 5.236, 22.462], [5.641, 9.163, 18.855], [5.5, 6.796, 17.371], [3.3, 8.74, 16.545], [7.078, -0.448, 14.474], [4.207, -0.241, 15.429], [7.277, 3.017, 18.146], [7.417, 9.462, 16.463], [7.42, 2.75, 20.697], [3.917, 5.275, 20.507], [0.42, 5.267, 20.509], [3.312, 0.586, 17.298], [0.418, 2.741, 20.7], [3.916, 6.526, 22.093], [5.664, -0.014, 22.459], [2.166, 9.111, 20.983], [5.471, 3.888, 18.826], [0.416, 7.991, 20.69], [2.169, 5.234, 22.463], [5.668, 3.867, 20.988], [6.674, 4.049, 16.546], [7.243, -0.199, 18.316], [5.768, 0.966, 15.255], [5.666, 9.115, 20.989], [9.17, 3.865, 20.991], [9.18, 8.391, 16.632], [2.544, 0.014, 14.357], [9.04, 3.656, 18.938], [3.937, 2.187, 18.404], [2.176, 8.741, 18.912], [2.165, 2.423, 22.52], [9.911, 3.266, 16.379], [3.917, 2.749, 20.702], [10.486, 9.848, 16.06], [8.898, 9.07, 18.593], [4.174, 7.923, 18.176], [4.084, 5.403, 15.158], [9.166, -0.016, 22.457], [3.918, 7.998, 20.704], [0.416, 0.017, 20.505], [5.949, 1.446, 18.438], [8.338, 1.378, 17.481], [7.416, 5.276, 20.509], [3.034, 6.231, 18.166], [1.63, 9.854, 17.337], [9.167, 2.426, 22.517], [5.665, 5.236, 22.461], [2.223, 3.189, 18.979], [7.417, 1.28, 22.086], [1.205, 6.587, 18.729], [7.416, 7.998, 20.702], [2.165, -0.019, 22.456], [3.916, 1.276, 22.088], [9.857, 1.348, 15.919], [0.489, 7.689, 17.26], [5.366, 9.045, 14.454], [8.452, 1.128, 14.558], [7.294, 3.297, 14.186], [0.854, 5.097, 15.208], [0.896, 2.099, 14.63], [8.794, 8.693, 14.378], [3.79, 3.276, 16.837], [9.376, 8.358, 11.506], [8.097, 4.021, 9.966]]}, "run_times": ["melt and quench of 2 cells with the learned potential PET-MAD, 64 runs (152 atoms): 2,449 to 5,325 s each on 4 vCPUs (AMD EPYC, Intel Xeon).", "r²SCAN relaxation, 127 runs (152 atoms): 85 to 1,193 s each on 16 vCPUs (AMD EPYC, Intel Xeon).", "HSE06 single point, 4 runs (152 atoms): 328 to 542 s each on 16 vCPUs (AMD EPYC)."]}